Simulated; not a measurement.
{"formula": "Zr7S12", "space_group": "P-1", "property": "band gap", "method": {"name": "HSE06, without phonons or spin–orbit coupling", "program": "dft", "known_error": "In our tests HSE06 closed several narrow gaps, of up to 0.3 eV, and an optical one of 0.75 eV. A zero can also be false where the real crystal has a lower symmetry."}, "notes": ["The calculation keeps the crystal's symmetry, so it could miss a gap that needs orbitals or charges to order, or atoms to pair."], "values": {"band_gap_eV": 0.0}, "structure": {"cell": {"a": 7.314, "b": 9.64, "c": 12.302, "alpha": 80.42, "beta": 89.78, "gamma": 79.12}, "sites": [["Zr", "1a", 0, 0, 0], ["Zr", "1d", 0.5, 0, 0], ["Zr", "2i", 0.0787, 0.6673, 0.4964], ["Zr", "2i", 0.1688, 0.3264, 0.9979], ["Zr", "2i", 0.2527, 1.0034, 0.5008], ["Zr", "2i", 0.3184, 0.7253, 0.7342], ["Zr", "2i", 0.3344, 0.6669, 0.0116], ["Zr", "2i", 0.4185, 0.3392, 0.4985], ["S", "2i", 0.0301, 0.8635, 0.6264], ["S", "2i", 0.0578, 0.7524, 0.1242], ["S", "2i", 0.1109, 0.5846, 0.8796], ["S", "2i", 0.1311, 0.4704, 0.3781], ["S", "2i", 0.2011, 0.1964, 0.6212], ["S", "2i", 0.2287, 0.0841, 0.1206], ["S", "2i", 0.273, 0.9118, 0.8759], ["S", "2i", 0.2995, 0.8029, 0.383], ["S", "2i", 0.3639, 0.5223, 0.6289], ["S", "2i", 0.4027, 0.4107, 0.1259], ["S", "2i", 0.4341, 0.2487, 0.875], ["S", "2i", 0.4621, 0.1372, 0.3726]], "relaxed_in": "r²SCAN", "starting_structure": "a guess, made by putting other elements into another crystal's structure, and relaxing or resizing it with learned potentials"}, "ground_state": {"method": "r²SCAN", "program": "dft", "energy_above_hull_meV_per_atom": 10, "band_gap_eV": 0.0, "magnetic_order": "none"}, "run_times": {"this_property": ["HSE06 single point with band energies (38 atoms, 12 k-points, bands at 12 k-points): 11 min on 32 vCPUs (AMD EPYC)."]}}